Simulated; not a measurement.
{"title": "GeH₂(g) → GeH₂*, at neighbouring atoms of two dimers in one row (bare Si and bare Si) on Si(001)-2×1", "sort": "addition to dangling bonds", "process": "epitaxy on Si from the vapour, or its doping, pretreatment or contamination", "equation": "GeH₂(g) → GeH₂*", "surface": "Si(001)-2×1: rows of dimers, eight to a cell. It is clean. The site is neighbouring atoms of two dimers in one row (Si and Si), which are bare. In the equation, * marks a group on the surface.", "molecules": ["germylene"], "series": [{"series": "addition to dangling bonds, as the reaction changes (crystal: Si; face: (001)-2×1; cover of the other sites: none; at neighbouring atoms of two dimers in one row (bare Si and bare Si))", "what_changes": "the reaction", "here": "GeH₂(g) → GeH₂*"}, {"series": "addition to dangling bonds, as the site changes (reaction: GeH₂(g) → GeH₂*; crystal: Si; face: (001)-2×1; cover of the other sites: none)", "what_changes": "the site", "here": "at neighbouring atoms of two dimers in one row (bare Si and bare Si)"}, {"series": "addition to dangling bonds, as the crystal changes (reaction: GeH₂(g) → GeH₂*; face: (001)-2×1; cover of the other sites: none; site: neighbouring atoms of two dimers in one row)", "what_changes": "the crystal", "here": "Si, at neighbouring atoms of two dimers in one row (bare Si and bare Si)"}, {"series": "addition to dangling bonds, as the site's atoms change (reaction: GeH₂(g) → GeH₂*; crystal: Si; face: (001)-2×1; cover of the other sites: none; site: neighbouring atoms of two dimers in one row)", "what_changes": "the site's atoms", "here": "at neighbouring atoms of two dimers in one row (bare Si and bare Si)"}], "method": {"slab": "The slab has 7 atomic layers, and was built at the bulk's r²SCAN+rVV10 lattice constants. Its lowest two layers are held, as is the underside's ending of H. The top's reconstruction and cover were chosen, and weren't tested against others. For this record DFT relaxed all but the 64 held atoms of the slab's 144 (Si₁₁₂H₃₂), in a periodic cell of 15.37 by 15.37 Å at 90° (2.36 nm²) that is 27.5 Å high.", "dft": "Plane-wave PAW DFT in our DFT code, with a cutoff of 510 eV (around which the plane waves fade out), the single k-point (0.25, 0.25), Gaussian smearing of 0.02 eV and a dipole correction. Each gas is one molecule in a box, at the same cutoff. Structures were converged on r²SCAN+rVV10's own forces, to 0.03 eV/Å unless a doubt says otherwise, by our optimiser, in which a learned potential only chooses the next point. Each energy is then a single point with a search for lower electronic states, magnetic ones included. The values in HSE06-D3(BJ), rev-vdW-DF2 and RPBE are such single points on r²SCAN+rVV10's structures, and not those methods' own minima or saddles. RPBE has no dispersion term, so can put a state that dispersion binds, as it does a large adsorbed molecule, far too high.", "search": "Paths were searched with the potential PET-MAD (PET-MAD-S 1.6, learned from r²SCAN without spin), with D3(BJ) added. From 1 choice of reacting atoms it relaxed 96 poses with the bonds half made, tried to climb from 5 of them to saddles, and drove the bonds from 10 other starts, and found 8 paths, repeats included. 2 of the lowest paths were then tried in DFT. The record gives one that runs downhill from the gas if there is one, and otherwise the lowest, preferring those without side reactions. Each saddle has a negative curvature in DFT, and was followed down on both sides. A lower path, or another reaction altogether, may exist. Any barrier between the gas and the path's start wasn't searched for in DFT.", "zero_point_terms": "They are harmonic, from the vibrations of 10 atoms at and around the reacting bonds, with all the others held. Each is for r²SCAN+rVV10's own states, and needn't suit a method whose value is between others.", "warnings": "The optimiser's points go through the program's interface for dynamics, which can warn of a trajectory's energy whenever the search jumps to an unrelated structure. A real change of electronic state at a given structure shows against its single point, and is then listed as a doubt."}, "known_errors": ["This sort of step missed our check against measurements. Against the measured activation energy of acetylene's sticking on Si(001), with zero-point terms added and the lowest of our mechanisms, r²SCAN+rVV10 was 0.50 eV too low (311% of its size). On the same structures the error was 0.48 eV (302%) in HSE06-D3(BJ), 0.41 eV (255%) in rev-vdW-DF2, 0.01 eV (6%) in RPBE. An apparent activation energy of sticking is only a rough measure of the saddle's energy from the gas.", "In 94 random steps of this kind, a second search with two to four times the tries found a path more than 0.1 eV lower, or one with no barrier, in 6, where barriers averaged 1.0 eV. Six slower ones hadn't ended, and neither search can find a mechanism that wasn't among its routes.", "On our structures, mostly of non-metals, VASP's single points repeated 133 of r²SCAN+rVV10's barriers to 0.008 eV on average (1% of their mean size), and 159 reaction energies to 0.012 eV (1%). A finer k-mesh moved such values by under 0.01 eV on average (under 1%), and by 0.17 eV at most.", "Energies are electronic ones, extrapolated to no smearing, with no zero-point, thermal or entropy terms and no spin–orbit coupling. They hold for this slab and coverage, and the slab's size wasn't varied for this case."], "doubts": ["Some of these results are doubtful; see the notes after them."], "reacting_bonds": {"site_and_mechanism": "the Ge atom bridges the two sites", "bonds_to_form": ["Ge145–Si11", "Ge145–Si15"]}, "outcome": "One saddle was found on the path.", "values": [{"quantity": "barrier", "definition": "The energy of the saddle less that of the path's start.", "eV": null, "withheld_because": ["In the path's start the gas has already added across two atoms of the surface, so the path from there only rearranges that product."]}, {"quantity": "saddle's energy from the gas", "definition": "The energy of the saddle less that of the reactants apart. It's negative where the saddle lies below the gas's level.", "eV": null, "withheld_because": ["In the path's start the gas has already added across two atoms of the surface, so the path from there only rearranges that product."]}, {"quantity": "reverse barrier", "definition": "The energy of the saddle less that of the path's end.", "eV": null, "withheld_because": ["In the path's start the gas has already added across two atoms of the surface, so the path from there only rearranges that product."]}, {"quantity": "adsorption energy, with a bond of the step's already formed", "definition": "The energy of the path's start less that of the reactants apart. In that state Si15–Ge145 formed already, so the step has begun. Only places near the reacting sites were searched.", "eV": null, "withheld_because": ["In the path's start the gas has already added across two atoms of the surface, so the path from there only rearranges that product."]}, {"quantity": "reaction energy", "definition": "The energy of the path's end less that of the reactants apart. It's negative where the step releases energy. The product is the minimum in which this path ends, relaxed again from a start with unpaired spins, and may not be the lowest.", "eV": {"r²SCAN+rVV10": -3.12, "HSE06-D3(BJ)": -3.03, "rev-vdW-DF2": -2.52, "RPBE": -2.13}, "agreement": "The slab's 3 methods with dispersion agree on the sign, and span 0.60 eV, or 19% of r²SCAN+rVV10's value. RPBE, without dispersion, has the same sign as r²SCAN+rVV10.", "zero_point_term_to_add_eV": {"r²SCAN+rVV10": 0.15}}], "notes": ["In the potential, 5 of the 8 paths that were found reached the product with no saddle.", "No rate is given, since the barrier or the vibrations that were calculated don't support one.", "HSE06-D3(BJ)'s values are less sure, since the program warned of the surface before the step, the path's start, the saddle and the path's end (dispersion reference change)."], "states": {"about": "All of these are r²SCAN+rVV10's, unless a key names another method. An atom's number is its place in the cell, and a bonded neighbour is any atom within about 1.3 times the sum of the covalent radii, which at a saddle can be a mere contact. Energies count from the surface before the step, with any arriving gas far away. An imaginary wavenumber is from DFT's curvature along a direction that the optimiser's model gave, so its size is a lower limit. Stiff vibrations are the harmonic ones above 1300 cm⁻¹, of the atoms around the reacting bonds alone. Bader's charges are left out where their basins were doubtful, and on a slab with covalent bonds between like atoms, where their signs can mislead. Löwdin's are on another scale, and are too positive by the electrons that their orbitals miss, as their mean shows. Atoms' moments are Hirshfeld's. A slab's gap and edges are those of the whole thin slab at its k-points, surface states and underside included, so they aren't the material's own. Those points omit Γ, so they can overstate even the slab's gap, and serve only to compare states. Where a molecule has no bound empty level, its LUMO is a state of its box. The dipole is the whole cell's, and is positive where its positive end is on top.", "in_order": [{"state": "the surface before the step", "is": "a minimum", "bonded_neighbours_Å": {"Si11": "Si12 2.34, Si23 2.39, Si27 2.39", "Si15": "Si27 2.33, Si31 2.33, Si16 2.34"}, "loewdin_charges_e": {"Si11": -0.12, "Si15": 0.24, "mean of all atoms": 0.04}, "gap_eV": {"r²SCAN+rVV10": 0.58, "HSE06-D3(BJ)": 0.96}, "band_edges_from_the_vacuum_eV": {"r²SCAN+rVV10": {"highest_filled": -5.34, "lowest_empty": -4.76}, "HSE06-D3(BJ)": {"highest_filled": -5.51, "lowest_empty": -4.55}}, "dipole_e_Å": -0.33}, {"state": "the arriving gas", "is": "a molecule of GeH₂", "stiff_vibrations_per_cm": [1905, 1916], "bonded_neighbours_Å": {"Ge145": "H146 1.59, H147 1.59"}, "loewdin_charges_e": {"Ge145": 0.25, "mean of all atoms": 0.04}, "homo_lumo_gap_eV": {"r²SCAN+rVV10": 2.47, "HSE06-D3(BJ)": 3.18}}, {"state": "the path's start", "is": "a minimum", "energy_eV": -3.11, "lengths_Å": {"Ge145–Si11": 4.38, "Ge145–Si15": 2.38}, "stiff_vibrations_per_cm": [2111, 2142], "bonded_neighbours_Å": {"Si11": "Si12 2.32, Si23 2.38, Si27 2.38", "Si15": "Si31 2.35, Si27 2.35, Si16 2.41, Ge145 2.38", "Ge145": "H146 1.52, H147 1.52, Si16 2.38, Si15 2.38"}, "loewdin_charges_e": {"Si11": -0.14, "Si15": 0.02, "Ge145": 0.2, "mean of all atoms": 0.04}, "gap_eV": {"r²SCAN+rVV10": 0.63, "HSE06-D3(BJ)": 1.01}, "dipole_e_Å": -0.15, "other_bonds_since_the_reactants": "Si16–Ge145 formed"}, {"state": "the saddle", "is": "a saddle", "energy_eV": -2.1, "lengths_Å": {"Ge145–Si11": 3.01, "Ge145–Si15": 2.41}, "imaginary_wavenumber_per_cm": 134, "stiff_vibrations_per_cm": [2025, 2051], "bonded_neighbours_Å": {"Si11": "Si27 2.37, Si12 2.39, Si23 2.43", "Si15": "Si27 2.33, Si31 2.38, Si16 2.39, Ge145 2.41", "Ge145": "H147 1.54, H146 1.54, Si15 2.41, Si16 2.84"}, "loewdin_charges_e": {"Si11": -0.12, "Si15": 0.09, "Ge145": 0.24, "mean of all atoms": 0.04}, "gap_eV": {"r²SCAN+rVV10": 0.57, "HSE06-D3(BJ)": 0.92}, "dipole_e_Å": -0.15, "other_bonds_since_the_reactants": "Si16–Ge145 formed"}, {"state": "the path's end", "is": "a minimum", "energy_eV": -3.12, "lengths_Å": {"Ge145–Si11": 2.46, "Ge145–Si15": 2.47}, "stiff_vibrations_per_cm": [2050, 2079], "bonded_neighbours_Å": {"Si11": "Si27 2.35, Si12 2.39, Si23 2.40, Ge145 2.46", "Si15": "Si27 2.34, Si16 2.39, Si31 2.41, Ge145 2.47", "Ge145": "H147 1.54, H146 1.54, Si11 2.46, Si15 2.47"}, "loewdin_charges_e": {"Si11": 0.04, "Si15": 0.04, "Ge145": 0.21, "mean of all atoms": 0.04}, "moments_muB": {"cell": 0.0, "Si16": -0.56, "Si12": 0.56}, "gap_eV": {"r²SCAN+rVV10": 0.53, "HSE06-D3(BJ)": 0.88}, "dipole_e_Å": -0.15}]}, "structures": {"about": "Positions in Å of the reacting groups and the atoms that hold them, with the vacuum along +z. The slab is periodic in its plane, so two bonded atoms may be printed a cell apart. The minima and saddles are r²SCAN+rVV10's.", "the path's start": "Si11 8.27 7.68 15.25; Si12 10.48 7.64 14.55; Si15 8.34 11.53 14.87; Si16 10.75 11.53 14.91; Si23 7.78 5.86 13.80; Si27 7.80 9.51 13.80; Si31 7.80 13.55 13.80; Ge145 9.51 11.53 16.94; H146 9.56 12.80 17.78; H147 9.56 10.26 17.78", "the saddle": "Si11 8.27 7.84 15.24; Si12 10.57 7.72 14.56; Si15 8.52 11.41 14.76; Si16 10.88 11.54 15.12; Si23 7.73 5.91 13.87; Si27 7.80 9.51 13.62; Si31 7.81 13.51 13.89; Ge145 9.00 10.28 16.83; H146 8.78 10.77 18.28; H147 10.32 9.49 16.85", "the path's end": "Si11 8.42 7.92 14.98; Si12 10.80 7.71 14.90; Si15 8.36 11.34 14.97; Si16 10.75 11.47 14.92; Si23 7.75 5.88 13.89; Si27 7.86 9.62 13.46; Si31 7.77 13.44 13.92; Ge145 7.67 9.62 16.60; H146 6.13 9.59 16.61; H147 8.17 9.62 18.05"}, "notes_on_the_results": {"doubts": ["A further relaxation, which began with an unpaired electron on each lone dangling bond, lowered the path's end by 0.15 eV in r²SCAN+rVV10, and the values use that form. The way to it wasn't calculated, and any other state with two such bonds may be too high by about as much.", "Another proposed path, which might be lower, came to nothing in DFT. It reacted in another way first.", "One of the potential's lowest adsorbed complexes reacted as DFT relaxed it, by this step or another, so there may be a way with no barrier, or a deeper well before the saddle."]}, "run_times": ["relaxations with the learned potential PET-MAD and D3(BJ) (144 atoms): 34 s on 8 vCPUs (AMD EPYC).", "r²SCAN+rVV10 relaxation in our DFT code, with the learned potential PET-MAD choosing the steps, 5 runs (144 to 149 atoms): 44 to 363 s each on 16 vCPUs (AMD EPYC, Intel Xeon).", "r²SCAN+rVV10 single point in our DFT code, with a search for lower electronic states, 7 runs (144 to 147 atoms): 110 to 374 s each on 16 vCPUs (AMD EPYC, Intel Xeon).", "search for the step's paths with the learned potential PET-MAD and D3(BJ) (147 atoms): 1,838 s on 16 vCPUs (Intel Xeon).", "r²SCAN+rVV10 relaxation of a molecule in our DFT code, with the learned potential PET-MAD choosing the steps (3 atoms): 18 s on 8 vCPUs (AMD EPYC).", "r²SCAN+rVV10 single point of a molecule in our DFT code, with a search for lower electronic states (3 atoms): 21 s on 8 vCPUs (AMD EPYC).", "r²SCAN+rVV10 search for saddles and their ends in our DFT code, with the learned potential PET-MAD choosing the steps (147 atoms): 4,640 s on 16 vCPUs (AMD EPYC).", "rev-vdW-DF2 single point of a molecule in our DFT code, with a search for lower electronic states (3 atoms): 18 s on 8 vCPUs (AMD EPYC).", "RPBE single point of a molecule in our DFT code, with a search for lower electronic states (3 atoms): 14 s on 8 vCPUs (AMD EPYC).", "HSE06-D3(BJ) single point of a molecule in our DFT code, with a search for lower electronic states (3 atoms): 18 s on 8 vCPUs (AMD EPYC).", "rev-vdW-DF2 single point in our DFT code, with a search for lower electronic states (144 atoms): 59 s on 16 vCPUs (AMD EPYC).", "RPBE single point in our DFT code, with a search for lower electronic states (144 atoms): 51 s on 16 vCPUs (AMD EPYC).", "HSE06-D3(BJ) single point in our DFT code, with a search for lower electronic states (144 atoms): 22 s on one H200.", "rev-vdW-DF2 single points on 3 structures in our DFT code, with a search for lower electronic states (147 atoms): 454 s on 16 vCPUs (AMD EPYC).", "RPBE single points on 3 structures in our DFT code, with a search for lower electronic states (147 atoms): 452 s on 16 vCPUs (Intel Xeon).", "HSE06-D3(BJ) single points on 3 structures in our DFT code, with a search for lower electronic states (147 atoms): 4,179 s on 16 vCPUs (Intel Xeon).", "r²SCAN+rVV10 force constants by finite differences in our DFT code, 4 runs (144 to 147 atoms): 400 to 5,090 s each on 16 vCPUs (AMD EPYC, Intel Xeon).", "r²SCAN+rVV10 force constants by finite differences in our DFT code (3 atoms): 59 s on 8 vCPUs (Intel Xeon)."]}